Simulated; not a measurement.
{"formula": "MnPd2Zn", "space_group": "Pmmm", "property": "magnetocrystalline anisotropy and orbital moments", "method": {"name": "r²SCAN with spin–orbit coupling, in the projected form, by second variation, summed by tetrahedra", "program": "dft", "known_error": "On 20 ferromagnetic metals in our tests, given their measured structures and orders, it had the measured easy direction for 16 and the anisotropy constant within a factor of two for 10, but another order can reverse its sign. r²SCAN has no unique form for spins that can tilt. On 60 random magnets with small cells, in the DFT code but with smearing, older PAW data and coarser k-meshes, the spin–orbit part in its multicollinear form, which we trust less, differed from the projected form's by a median of 21%, and had the other sign for 6. In the projected form, second variation came within 10% of self-consistent runs for 56 of the 58 of those that had both."}, "notes": ["In the calculated order, spins are opposed in all of the Mn–Mn pairs at 2.87 Å and in none at 3.47 Å. The real crystal's pattern can be another.", "An element's sites are numbered as they come in the structure.", "The remaining notes are on the crystal's structure and ground state.", "r²SCAN can give a metal moments that are too large, or that the real one lacks, and can choose the wrong order."], "caution": "The crystal's structure or ground state is in some doubt; see the notes after the results.", "structure": {"cell": {"a": 2.873, "b": 3.472, "c": 5.756}, "sites": [["Mn", "1a", 0, 0, 0], ["Pd", "2t", 0.5, 0.5, 0.2534], ["Zn", "1c", 0, 0, 0.5]], "relaxed_in": "r²SCAN", "starting_structure": "a calculated one from the Alexandria database"}, "values": {"anisotropy_constant_MJ_per_m3": 0.47, "anisotropy_energy_meV_per_magnetic_atom": 0.17, "easy_axis": "c", "hard_axis": "a", "direction_is_clear_of_the_k_point_error": true, "orbital_moments_μB": {"spins along c": {"Mn": 0.013}, "spins along b": {"Mn": 0.012}}}, "ground_state": {"method": "r²SCAN", "program": "dft", "energy_above_hull_meV_per_atom": 8, "magnetic_order": "antiferromagnetic"}, "notes_on_the_results": {"notes": ["Spin–orbit coupling is added to the collinear state by second variation. In r²SCAN the spin moments within atomic spheres are Mn ±4.11 μB.", "The easiest direction is c. Spins along b cost 0.169 meV per magnetic atom more, and along a, the hardest, 0.175. The barrier between the first two is K = 0.47 MJ/m³, to within about 0.03 from the k-points and how they are summed.", "In meV per magnetic atom, the energy along b less that along c is made of +0.202 from spin–orbit coupling in second variation with smearing, +0.002 from removing the smearing and −0.035 from the dipolar fields between the atoms (without a sample's shape). Half the change in each element's spin–orbit energy is Mn +0.108, Pd +0.085, Zn +0.004. That splits what two elements cause together equally between them, and would add up to the first part if second order were exact.", "Orbital moments are means over a site's atoms, projected on orthogonalised (Löwdin) atomic orbitals, in second variation, and positive where parallel to the atom's spin.", "The dipolar part is summed over the spin density of the run without spin–orbit coupling. It leaves out each atom's field on itself, taking an atom to be all the points that lie nearest to it.", "In its projected form, r²SCAN sees the spin density only along the direction that is being tested, so a tilt of the spins away from that direction has no exchange field.", "The finest k-mesh has 3,456 points. The directions' energies are summed on it by tetrahedra, which have no smearing but converge more slowly with the k-mesh. The density, the spin and orbital moments and the elements' shares have a Gaussian smearing of 0.1 eV. The PAW data and the cutoff, of 528 eV, are the defaults of the DFT code.", "The anisotropy is for 0 K, and includes the dipolar energy. We haven't tested the orbital moments against measurements. The anisotropy belongs to the distorted crystal, and can be quite different in space group P4/mmm, with which the relaxation began.", "The remaining notes are on the crystal's structure and ground state.", "The crystal's relaxation began in space group P4/mmm with 4 atoms in the primitive cell, and didn't keep that symmetry.", "Against the structure on which the magnetic orders were first compared, the lowest one's relaxation strains the crystal by up to 9.9%."]}, "run_times": {"this_property": ["r²SCAN single point (8 atoms, 432 k-points, spin-polarised): 32 s on 4 vCPUs (Intel Xeon).", "NumPy and SciPy, dipolar sum over the spin density: 6 s on 4 vCPUs (Intel Xeon).", "r²SCAN single point with force-theorem magnetic anisotropy, continued from the converged state (8 atoms, 432 k-points, 3,456-point k-mesh for the non-self-consistent bands, spin-polarised): 5.5 min on 4 vCPUs (Intel Xeon).", "Together these used 25 vCPU-minutes."]}}